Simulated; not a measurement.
{"formula": "KTl2PuCl6", "space_group": "P2_1/c", "property": "relaxed structure and formation energy", "method": {"name": "r²SCAN+U (U = 1 eV on Pu)", "program": "dft", "known_error": "On 18 oxides and halides of Np and Pu in our tests, each left out of the fit of its elements' energies, it missed measured formation enthalpies by 0.04 eV per atom on average, but, partly against estimated enthalpies, it put some halides 0.05 to 0.27 too low."}, "notes": ["A learned potential took the relaxation's first steps, and DFT finished it. No distortion of lower symmetry was looked for, except any that an order of spins or orbitals brings, so the crystal may be unstable against one.", "The values with spin–orbit coupling rest on a further run, with no atom moved and the spins started along c. All the others leave it out.", "The hull is built from a list of measured and predicted phases of these elements, in the same method. Most of those were relaxed by a learned potential and then loosely by DFT, which in a few left the potential's cell as it was.", "The energies of the metals with a U, and of O₂, F₂ and Cl₂, each have a shift that is fitted to measured formation enthalpies.", "The density takes Pu's mass number as 244.", "A label such as Cl1 counts that element's sites, in the structure's order.", "The formation energy is relative to bcc K, hcp Tl, Pu's fitted energy and Cl₂'s fitted energy.", "Our list of phases has no other structure of this formula, so none was compared.", "The moments on plutonium are the spins alone, without the orbital moment, which opposes the spin and is usually as large or larger. The real moments on plutonium, and their order, may be quite different, or they may vanish. With five 5f electrons plutonium's real moment is about 1 μB at most, and with six it is zero, so a larger spin here doesn't mean a larger real moment.", "Plutonium has no stable isotope, so this crystal is radioactive.", "The formation energy isn't corrected for spin–orbit coupling.", "In our tests on NpO₂ and PuO₂, the gap in r²SCAN+U was 0.9 to 1.4 eV too narrow (against the measured gaps in McCleskey et al., J. Appl. Phys. 113, 013515, 2013).", "With spin–orbit coupling a gap in r²SCAN+U is usually too narrow, so it needn't be nearer the real one than the gap without.", "r²SCAN+U can choose the wrong magnetic order, or give one to a crystal that really has none."], "caution": "Some of these results are doubtful; see the notes after them.", "structure": {"cell": {"a": 7.412, "b": 8.185, "c": 12.709, "beta": 122.31}, "sites": [["K", "2a", 0, 0, 0], ["Tl", "4e", 0.2074, 0.077, 0.7374], ["Pu", "2d", 0.5, 0, 0.5], ["Cl", "4e", 0.1486, 0.1686, 0.4556], ["Cl", "4e", 0.2575, 0.7193, 0.4243], ["Cl", "4e", 0.3974, 0.0591, 0.2632]], "relaxed_in": "r²SCAN+U (U = 1 eV on Pu)", "before_relaxation": {"source": "a calculated one from the Alexandria database", "space_group": "P2_1/c", "cell": {"a": 7.54, "b": 8.186, "c": 13.054, "beta": 123.24}, "sites": [["K", "2a", 0, 0, 0], ["Tl", "4e", 0.2147, 0.0693, 0.7398], ["Pu", "2d", 0.5, 0, 0.5], ["Cl", "4e", 0.1539, 0.1754, 0.4492], ["Cl", "4e", 0.2613, 0.7209, 0.4276], ["Cl", "4e", 0.3964, 0.0609, 0.2677]]}}, "values": {"formation_energy_eV_per_atom": -1.918, "energy_above_hull_meV_per_atom": 22, "band_gap_eV": 2.05, "gap_is_direct": false, "least_direct_gap_eV": 2.07, "density_g_per_cm3": 4.61, "volume_Å3_per_atom": 32.58, "magnetic_order": "ferromagnetic", "kind_of_order_is_decided_in_this_method": false, "net_moment_μB_per_formula_unit": 5.0, "band_gap_with_spin_orbit_eV": 1.83, "dimensions_of_bonding": 3, "is_polar": false, "nearest_neighbours_Å": {"Pu–Cl": 2.72, "K–Cl": 3.09, "Tl–Cl": 3.14}, "neighbours": {"K": "6 Cl (4 at 3.09 and 2 at 3.12 Å) [KCl₆ octahedron, angles 80 to 100°]", "Tl": "7 Cl at 3.14 to 3.68 Å [1 more Cl at 4.16 Å]", "Pu": "6 Cl (2 at 2.72, 2 at 2.73 and 2 at 2.75 Å) [PuCl₆ octahedron]", "Cl1": "1 Pu at 2.73 Å, 1 K at 3.09 Å and 3 Tl (1 at 3.18, 1 at 3.45 and 1 at 3.68 Å)", "Cl2": "1 Pu at 2.75 Å, 1 K at 3.12 Å and 2 Tl at 3.27 and 3.36 Å", "Cl3": "1 Pu at 2.72 Å, 1 K at 3.09 Å and 2 Tl at 3.14 and 3.24 Å"}, "lowest_mixture_of_other_formulas": [{"formula": "K2PuCl5", "space_group": "Pnma", "share_of_atoms": 0.4, "formation_energy_eV_per_atom": -2.403, "structure_is_from": "the Materials Project"}, {"formula": "Tl2PuCl5", "space_group": "Pnma", "share_of_atoms": 0.4, "formation_energy_eV_per_atom": -1.865, "structure_is_from": "Alexandria"}, {"formula": "TlCl", "space_group": "Cmcm", "share_of_atoms": 0.2, "formation_energy_eV_per_atom": -1.166, "structure_is_from": "the Materials Project"}], "energy_above_that_mixture_meV_per_atom": 22}, "notes_on_the_results": {"notes": ["Through its 7 Cl, Tl shares edges with 3 Tl and 3 Pu, and corners with 4 Tl and 1 Pu. Through its 6 Cl, Pu shares edges with 6 Tl, and corners with 2 Tl. That count leaves out K.", "The magnetic order is undecided, since the lowest states are too close to rank with confidence. The spins lie 7.4 Å or more apart and hardly couple, so they would be paramagnetic at all but the lowest temperatures.", "Occupations of the f shells' natural orbitals, out of 1 for each spin, with U = 1 eV on Pu: Pu, majority 1.00, 0.99 × 4, 0.07 × 2 and minority 0.04 × 2, 0.03, 0.01 × 3, 0.00. These 5f orbitals are found without spin–orbit coupling, which would mix them, so the real states are combinations of them.", "The electrons with a U may settle in several states, and this is the lowest that a search found in this cell.", "The band gap is indirect, from Γ to the zone-boundary point k = (0.5, 0, 0). Both edges of the gap belong to the majority spin. The least direct gap within one spin lies at the zone-boundary point k = (0.5, 0, 0). Here k is in the reciprocal axes of the conventional cell."]}, "run_times": {"relaxation_and_ground_state": ["The learned potential PET-OMat, first guess at the structure, which DFT may not use (20 atoms): 8 s on 4 vCPUs (AMD EPYC).", "r²SCAN+U single point, 7 runs (20 atoms, spin-polarised): from 48 s (12 k-points, light settings) to 4.9 min (18 k-points) on 4 vCPUs (Intel Xeon), summing to 17 min.", "r²SCAN+U single point, 5 runs (spin-polarised, light settings): from 39 s (40 atoms, 9 k-points) to 66 s (40 atoms, 8 k-points) on 16 vCPUs (Intel Xeon), summing to 4.5 min.", "r²SCAN+U search for the lowest filling of the orbitals, 2 runs (20 atoms, 4 k-points, spin-polarised, light settings): 75 s to 1.9 min each on 4 vCPUs (Intel Xeon).", "r²SCAN+U relaxation, 3 runs (20 atoms, spin-polarised): from 3.3 min (60 k-points, 2 steps) to 6.0 min (18 k-points, 8 steps) on 16 vCPUs (Intel Xeon), summing to 13 min.", "r²SCAN+U single point with band energies, 3 runs (20 atoms, spin-polarised): from 47 s (12 k-points, bands at 15 k-points) to 4.8 min (60 k-points, bands at 70 k-points) on 16 vCPUs (Intel Xeon), summing to 7.7 min.", "r²SCAN+U+SOC single point with band energies, 2 runs (20 atoms, 12 k-points): 5.9 min (bands at 15 k-points) and 27 min (with a search for the band edges over many further k-points) on 16 vCPUs (Intel Xeon).", "Together these used 17 vCPU-hours."]}}